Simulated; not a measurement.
{"property": "capture of carriers at a defect's level", "host": "wurtzite GaN", "formula": "GaN", "space_group": "P6_3mc", "defect": "Fe on a site of Ga next to a vacancy of N", "symbol": "Fe_Ga–v_N", "level": "(0/-1)", "series": ["Capture at the levels of Fe_Ga–v_N in wurtzite GaN", "Capture at the (0/-1) level of Fe_Ga in wurtzite GaN, alone and with a neighbouring defect", "Capture at the (0/-1) level of v_N in wurtzite GaN, alone and with a neighbouring defect"], "method": "Every value is calculated by DFT, and not measured, in our plane-wave PAW DFT code. Each is under its method's name: the screened hybrid HSE06; DD-r²SCAN, which is r²SCAN with a share of 1/ε∞ = 0.184 of unscreened exact exchange; the middle-range hybrid HISS; or plain r²SCAN, whose gap is too narrow. The cell has 156 sites, on r²SCAN's lattice, with one mean-value k-point and smooth cutoffs centred on 480 eV (HSE06 and HISS) and 510 eV (DD-r²SCAN and r²SCAN). Each charge's start came from a search of many sites, shapes and spins in r²SCAN and HSE06, on an earlier build. HSE06 relaxed those starts. To find two states that a downhill path joins, one charge's structure is then given the other charge and relaxed. Each method relaxed both states at those spins, and followed each along the line through the minima, with closed shells kept unpolarised. Lower electronic states were searched for at both minima's structures, and not at the other points. The points take a looser SCF tolerance than the default, which moved a test's energy by under 0.2 meV. Where the carrier leaves its orbital on the defect, the difference of the two curves is extended as a straight line. Levels have Kumagai and Oba's correction (Phys. Rev. B 89, 195205), and count from that method's own band edges. The ions beyond the cell are added, as a second vibration that a point charge displaces, to the relaxation energies, Huang–Rhys factors, light, barriers and cross-sections. Cross-sections follow Alkauskas, Yan and Van de Walle (Phys. Rev. B 90, 075202), on each method's anharmonic curves. All take HSE06's electron–phonon coupling with the bands within 26 meV of the edge, uncorrected for the cell's charge, and a point charge's Sommerfeld factor at HSE06's harmonic mean mass. That analysis is by our own code. There is no spin–orbit coupling, dispersion term, vibrational entropy or narrowing of the gap by vibrations.", "lab_check": {"result": "This kind missed most of the marks that were set before it was compared with measurements. Only its levels passed. The figures are HSE06's, mostly for Si, Ge and GaN, and no gate oxide or silicon nitride was checked.", "levels": "Passed in HSE06 and DD-r²SCAN, and missed in the other two. 55 of 57 were found, and missed by 0.13 eV on average (10% of the gap), and by up to 0.67. DD-r²SCAN's missed by 0.13, HISS's by 0.18 and r²SCAN's by 0.28. Differences within a host missed by 0.14 eV, which is 90% of their mean size, though those over 0.2 eV had the right sign in 93% of pairs. The only three in oxides (Ga₂O₃ and ZnO) were all about 0.4 eV too shallow (34 to 71% of their depth). HSE06's gaps of GaN and AlN are 8% too narrow, and the other hybrids' 5 to 16% too wide. Oxides' gaps may be further off.", "relaxation_energies": "Missed. 20 were too large by 0.17 eV on average (53% of the measured mean), as an offset and not a factor, and the other hybrids' were larger still. In GaN about 0.07 eV of that comes from how the measured ones are defined. Changes within a host were good to 28%, and those over 0.1 eV had the right sign in 96% of pairs. Ten phonon energies were 37% too low, largely as they leave out the ions beyond the cell.", "light": "Missed. All 16 energies were too low, by 0.45 eV on average (17%; DD-r²SCAN's missed by 12% and HISS's by 11%) and by up to 1.3 in ZnO, though changes over 0.2 eV within a host all had the right sign. Ten widths in GaN were within 11% on average, but their order was unreliable.", "cross_sections": "Missed badly. 30 of 44 got a value. The 16 that release under three times their relaxation energy were off by a median factor of 10, and by up to 10⁵. The other 14 were off by a median factor of about 6,000, and by up to 10¹⁰ or more, nearly all too low, as were all 7 at attractive centres.", "barriers": "Missed. The cross-sections' own had a value for only 11, which missed by 0.02 eV on average, or as much as their size. Of the 16 classical barriers on the curves, 8 were under 0.1 eV, and the rest were 0.12 to 2.3 eV. So a high barrier or a small cross-section here doesn't show that the real capture is slow."}, "known_error": "A random sample, of 69 levels of 25 defects, was repeated in HSE06 in a cell about twice as large, at one k-point. In gaps over 2 eV the levels moved by 0.3% of the gap on average, the relaxation energies by 1.5% of their mean and the barriers by 5% of theirs. In narrower gaps those were 1.3%, 7% and 27%, the last mostly in a few cases. Cross-sections typically moved under twofold, but at worst by over 10⁵ (in Ge). By the later, fuller set of those repeats, about one in nine distances between the minima, and one in seven Huang–Rhys factors, moved by 10% or more. Searching 26 crossings in all coordinates changed their barriers by about 20% of their mean, and lowered 5 by over 0.1 eV. In a small cell, VASP's HSE06 repeated 172 sums of the two relaxation energies to 0.3% of their mean in the wider gaps, and to 0.5% in the narrower. In one more it ended in another electronic state, and was 55% higher. A barrier that rests on an extended curve is rough. Searching 61 defects again, with three times the random moves, found a lower state at 7 of their 183 stable charges (4%).", "definitions": "Q is the mass-weighted distance along the straight line from the higher charge's minimum (x = 0) to the lower's (x = 1). A charge's relaxation energy is its energy at the other's structure above its own minimum. Its phonon energy is from the cell's curvature along Q about that minimum, and its Huang–Rhys factor counts the phonons in its relaxation. A barrier on the curves is the least classical energy at which the two states meet, with the carrier at its band's edge. Tunnelling or a crossing off the line can make a real activation energy far lower, and a repulsive centre's field adds to it. Marcus's is (released − λ)²/4λ, for the mean relaxation energy λ, where the two are within twofold. A capture is inverted if it releases more than the final charge's relaxation energy. Light's energies are vertical ones, between the level and that band's edge. They're given where they lie in the gap and both charges keep the carrier on the defect, and don't show that it glows. A width is at half height, for a Gaussian. It takes one vibration along the line for all those in the cell, and so is narrower than they would give wherever soft and stiff ones both take part. A cross-section is for direct capture by many phonons alone, into one final structure, and is the coefficient over √(3kT/m), with the density-of-states mass. It leaves out capture through excited or hydrogen-like states, other vibrations, Auger capture and light, so a real one can be far larger. The carrier is taken to be in its band, though many oxides trap holes by themselves. A host's atom between the sites, with an empty site beside it, has sometimes just swung aside by about 1 Å, with its bonds whole. A small v is a vacancy.", "notes_with_values_in_HSE06_unless_they_name_another_method": ["Some of these results are doubtful; see the notes after them."], "band_gap_eV": {"HSE06": 3.21, "DD-r²SCAN": 3.69, "HISS": 4.06, "r²SCAN": 2.36}, "level_above_valence_band_eV": {"HSE06": 2.65, "DD-r²SCAN": 2.84, "HISS": 3.33, "r²SCAN": 1.7}, "distance_between_the_minima_u½Å": {"HSE06": 3.38, "DD-r²SCAN": 3.4, "HISS": 4.05, "r²SCAN": 2.79}, "longest_move_of_an_atom_Å": {"HSE06": 0.36, "DD-r²SCAN": 0.37, "HISS": 0.46, "r²SCAN": 0.29}, "part_of_each_relaxation_energy_from_ions_beyond_the_cell_eV": 0.14, "states": [{"charge": 0, "net_spin_μB": 4, "structure_in_HSE06": "One Fe lies on a 4-fold site of Ga, with 3 N at 1.99 to 2.04 Å. A 4-fold site of N is empty, 1.86 Å from the Fe.", "relaxation_energy_eV": {"HSE06": 0.85, "DD-r²SCAN": 0.87, "HISS": 1.05, "r²SCAN": 0.71}, "phonon_energy_meV": {"HSE06": 20, "DD-r²SCAN": 20, "HISS": 19, "r²SCAN": 23}, "Huang_Rhys_factor": {"HSE06": 36.0, "DD-r²SCAN": 37.0, "HISS": 50.0, "r²SCAN": 26.0}}, {"charge": -1, "net_spin_μB": 3, "structure_in_HSE06": "One Fe lies 0.46 Å from a 4-fold site of Ga, with 3 N at 2.12 Å and 3 Ga at 2.68 Å. A 4-fold site of N is empty, 1.50 Å from the Fe.", "relaxation_energy_eV": {"HSE06": 0.89, "DD-r²SCAN": 0.93, "HISS": 1.02, "r²SCAN": 0.73}, "phonon_energy_meV": {"HSE06": 27, "DD-r²SCAN": 27, "HISS": 26, "r²SCAN": 28}, "Huang_Rhys_factor": {"HSE06": 29.0, "DD-r²SCAN": 30.0, "HISS": 35.0, "r²SCAN": 23.0}}], "electron_capture": {"reaction": "Fe_Ga–v_N(0) + e⁻ → Fe_Ga–v_N(-1)", "centre": "neutral", "energy_released_eV": {"HSE06": 0.56, "DD-r²SCAN": 0.85, "HISS": 0.73, "r²SCAN": 0.66}, "barrier_on_the_curves_eV": {"HSE06": 0.03, "DD-r²SCAN": 0.0, "HISS": 0.02, "r²SCAN": 0.0}, "Marcus's_barrier_eV": {"HSE06": 0.03, "DD-r²SCAN": 0.0, "HISS": 0.02, "r²SCAN": 0.0}, "absorbed_light_that_frees_the_carrier_eV": {"HSE06": 1.41, "DD-r²SCAN": 1.72, "HISS": 1.78, "r²SCAN": 1.37}, "doubts_on_the_cross_section": "The coupling along the line is very weak, as it is where symmetry forbids it, so other vibrations, or a band just past the edge, may carry the capture.", "direct_multiphonon_cross_section_at_300_K_cm²": {"HSE06": 4.1e-19, "DD-r²SCAN": 1.5e-18, "HISS": 7.9e-19, "r²SCAN": 1.1e-18}, "its_range_among_the_hybrids_in_decades": 0.6, "in_HSE06": {"coupling_eV_per_u½Å": 0.0004, "coupling_taken_at": "Fe_Ga–v_N(-1)", "Sommerfeld_factor_at_300_K": 1.0, "coefficient_at_300_K_cm³_per_s": 1.1e-11, "cross_section_cm²": {"150 K": 4.5e-19, "450 K": 3.7e-19}, "its_activation_energy_near_300_K_eV": -0.01}}, "hole_capture": {"reaction": "Fe_Ga–v_N(-1) + h⁺ → Fe_Ga–v_N(0)", "centre": "attractive", "energy_released_eV": {"HSE06": 2.65, "DD-r²SCAN": 2.84, "HISS": 3.33, "r²SCAN": 1.7}, "barrier_rests_on_an_extended_curve_in": "r²SCAN", "Marcus's_barrier_eV": {"HSE06": 0.92, "DD-r²SCAN": 1.05, "HISS": 1.27, "r²SCAN": 0.34}, "emitted_light_eV": {"HSE06": 1.8, "DD-r²SCAN": 1.97, "HISS": 2.28, "r²SCAN": 1.0}, "its_width_at_0_K_eV": {"HSE06": 0.41, "DD-r²SCAN": 0.41, "HISS": 0.44, "r²SCAN": 0.39}, "doubts_on_the_cross_section": "In HSE06 the capture releases over three times its relaxation energy, where one vibration gives far too little, and other routes usually take over. An attractive centre often captures much faster through its hydrogen-like states.", "direct_multiphonon_cross_section_at_300_K_cm²": {"HSE06": 3e-24, "DD-r²SCAN": "under 1e-24", "HISS": "under 1e-24", "r²SCAN": 2.3e-18}, "in_HSE06": {"coupling_eV_per_u½Å": 0.0084, "coupling_taken_at": "Fe_Ga–v_N(0)", "Sommerfeld_factor_at_300_K": 12.0, "coefficient_at_300_K_cm³_per_s": 3e-17, "cross_section_cm²": {"150 K": "under 1e-24", "450 K": 5.7e-23}, "its_activation_energy_near_300_K_eV": 0.16}}, "agreement_between_methods": {"the_level_lies": {"in the gap's upper half": "HSE06, DD-r²SCAN, HISS and r²SCAN"}, "the_lower_barrier_on_the_curves_is": {"the electron's": "HSE06, DD-r²SCAN, HISS and r²SCAN"}, "the_electron's_capture_is": {"not inverted": "HSE06, DD-r²SCAN, HISS and r²SCAN"}, "the_hole's_capture_is": {"inverted": "HSE06, DD-r²SCAN, HISS and r²SCAN"}, "range_of_λ_among_the_hybrids_as_percent_of_its_mean": 18}, "atoms_in_HSE06": {"orbital_that_takes_the_carrier": "By Löwdin's projections at x = 0.5 and one k-point, which can make like atoms differ, it has 62% on Fe1 (mostly d) and 11% on Ga3 (mostly p), and 2% on the half of the atoms that is furthest from the defect.", "bonds_and_near_distances_that_change_most_Å_from_0_to_-1": ["Ga3–Fe1 3.079 → 2.684", "Ga2–Fe1 3.059 → 2.681", "Ga1–Fe1 3.060 → 2.682", "N1–Fe1 1.986 → 2.116", "N2–Fe1 2.019 → 2.117", "Ga2–Ga3 3.130 → 3.043", "Ga1–Ga3 3.130 → 3.048", "N3–Fe1 2.037 → 2.116", "Ga2–Ga1 3.124 → 3.050"], "shortest_distances_between_a_vacancy's_neighbours_Å": ["Ga–Fe 3.06 → 2.68 (3.18 in the perfect crystal)", "Ga–Fe 3.06 → 2.68 (3.18 in the perfect crystal)", "Ga–Fe 3.08 → 2.68 (3.18 in the perfect crystal)", "Ga–Ga 3.13 → 3.04 (3.18 in the perfect crystal)", "Ga–Ga 3.12 → 3.05 (3.18 in the perfect crystal)", "Ga–Ga 3.13 → 3.05 (3.18 in the perfect crystal)"], "columns": "atom | place at x = 0, in Å from the defect's middle | move to x = 1, in Å | moments at x = 0 and 1, in μB | Bader charges likewise", "nearest_atoms": ["Fe1 | -0.01 -0.01 -0.93 | 0.02 0.02 0.36 | 3.58 3.19 | 1.10 0.79", "Ga1 | 0.00 1.81 1.53 | 0.01 -0.03 -0.08 | 0.00 -0.08 | 1.26 1.22", "Ga2 | 1.56 -0.90 1.54 | -0.03 0.03 -0.09 | 0.00 -0.08 | 1.27 1.22", "Ga3 | -1.57 -0.90 1.57 | 0.05 0.03 -0.11 | 0.02 -0.08 | 1.30 1.23", "N1 | -1.62 -0.93 -1.64 | 0.03 0.01 0.04 | 0.08 0.04 | -1.69 -1.67", "N2 | 1.64 -0.92 -1.65 | -0.04 0.01 0.05 | 0.07 0.04 | -1.69 -1.67", "N3 | 0.02 1.89 -1.65 | -0.01 -0.03 0.05 | 0.06 0.04 | -1.69 -1.67"]}, "curves_in_HSE06": {"columns": "x | Q in u½Å | the cell's energy in eV above its own minimum, of Fe_Ga–v_N(0) | of Fe_Ga–v_N(-1). Brackets mark a point that the curve leaves out, as one charge's electrons are changing their state there or before it, and a dash one that wasn't obtained.", "points": ["-2.42 | -8.16 | 2.472 | –", "-1.88 | -6.35 | 1.532 | –", "-1.11 | -3.76 | 0.553 | (1.901)", "-0.48 | -1.63 | 0.117 | (1.355)", "0.00 | 0.00 | 0.000 | 0.746", "0.25 | 0.84 | 0.036 | 0.452", "0.50 | 1.69 | 0.155 | 0.215", "0.75 | 2.53 | 0.370 | 0.058", "1.00 | 3.38 | 0.702 | 0.000", "1.40 | 4.72 | 1.521 | 0.176", "1.72 | 5.80 | 2.502 | 0.636", "2.03 | 6.84 | 3.773 | 1.436", "2.33 | 7.86 | (5.133) | 2.637"]}, "host_crystal": {"primitive_cell_Å": ["3.1839 0.0000 0.0000", "-1.5920 2.7574 0.0000", "0.0000 0.0000 5.1846"], "supercell_matrix": [[3, -1, 1], [-2, -3, 2], [1, -2, -2]], "nearest_image_Å": 12.6, "means_over_directions_in_r²SCAN": {"optical_permittivity": 5.43, "static_permittivity": 9.95, "mean_longitudinal_optical_phonon_meV": 91}, "masses_of_one_band_and_valley_in_HSE06": {"electron": {"density_of_states": 0.2, "harmonic_mean": 0.2}, "hole": {"density_of_states": 1.4, "harmonic_mean": 0.51}}}, "notes_on_the_results": {"notes_with_values_in_HSE06_unless_they_name_another_method": ["In HSE06 and DD-r²SCAN a second electron changes its orbital between the two states, so a real capture probably passes through an excited state."]}, "run_times": ["HSE06 relaxation and search for lower electronic states in our DFT code, 3 runs (155 atoms): 24 to 58 s each on one H100.", "HSE06 in our DFT code: both charges' relaxations, the points of both curves, and the searches for lower electronic states (155 atoms): 318 s on one H100.", "HSE06 relaxation of the perfect supercell, and band edges in the primitive cell, in our DFT code (156 atoms): 19 s on one H200.", "HSE06 electron–phonon couplings with the band edges in our DFT code (155 atoms): 185 s on one H100.", "DD-r²SCAN in our DFT code: both charges' relaxations, the points of both curves, and the searches for lower electronic states (155 atoms): 454 s on one H100.", "DD-r²SCAN relaxation of the perfect supercell, and band edges in the primitive cell, in our DFT code (156 atoms): 17 s on one H200.", "HISS in our DFT code: both charges' relaxations, the points of both curves, and the searches for lower electronic states (155 atoms): 576 s on one H100.", "HISS relaxation of the perfect supercell, and band edges in the primitive cell, in our DFT code (156 atoms): 28 s on one H200.", "r²SCAN in our DFT code: both charges' relaxations, the points of both curves, and the searches for lower electronic states (155 atoms): 1,454 s on 32 vCPUs (AMD EPYC 9755).", "r²SCAN relaxation of the perfect supercell, and band edges in the primitive cell, in our DFT code (156 atoms): 12 s on one H200."]}